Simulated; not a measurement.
{"formula": "YRuGe", "space_group": "I4/mmm", "property": "orbital make-up of the electronic states", "method": {"name": "r²SCAN, with Löwdin's projections of the states", "program": "our DFT code", "known_error": "In our tests on 61 crystals, our DFT code and VASP agreed within 0.05 eV on a centre and 1 point on a share nine times in ten, but another choice of orbitals often changes a share by 10 to 60% of itself, and typically moves a centre by 0.1 eV, or by 0.3 for an early metal's d and 0.7 for a metal's p."}, "notes": ["Our DFT code projects the states on free atoms' orbitals, made orthogonal by Löwdin's method, and our own script averages over energy, so counts and shares are approximate.", "A shell's centre is the mean energy of the middle 80% of its filled states, over all its element's atoms, and its marks are the means around their 10% and 90% points. Its count includes its share of the bonds, so a formally empty shell has one too.", "Energies are from the Fermi level, and states are counted down to −12 eV, or −17 for Y 4d, Ge 4s and Ge 4p. A shell may have gaps between its marks, so its centre is a mean and needn't be a level. Weight in a distant band can pull a mark far out, and the centre too.", "Densities of states are of both spins, and are converged to about 5%, except beside narrow peaks and in dips. Those at the Fermi level are averaged over about 0.1 eV, so beside a steep edge they take in its tail.", "The rest of the states lies in shells that aren't named, such as most elements' outer s, or in no orbital, as between the atoms. Most metals' empty p shells aren't projected on, so their neighbours' counts and shares take in part of that weight.", "The d shell of Y is wide enough to take in part of the neighbours' states, so its weight in the filled states and at the Fermi level can be too high."], "values": {"filled_shells": {"Y 4d": {"electrons_per_atom": 2.0, "centre_eV": -2.32, "lower_mark_eV": -6.4, "upper_mark_eV": -0.7}, "Ru 4d": {"electrons_per_atom": 7.4, "centre_eV": -2.24, "lower_mark_eV": -4.3, "upper_mark_eV": -0.9}, "Ge 4s": {"electrons_per_atom": 1.3, "centre_eV": -8.93, "lower_mark_eV": -10.1, "upper_mark_eV": -5.6}, "Ge 4p": {"electrons_per_atom": 3.0, "centre_eV": -2.84, "lower_mark_eV": -4.7, "upper_mark_eV": -0.9}}, "states_at_the_fermi_level_per_eV_per_atom": 0.38, "mean_states_per_eV_per_atom_in_ranges_from_the_fermi_level": {"−1.5 to 0 eV": 0.94, "−0.3 to 0 eV": 0.42, "0 to 0.3 eV": 0.28, "0 to 1.5 eV": 0.48}, "shares_at_the_fermi_level_percent": {"Ru 4d": 51, "Y 4d": 22, "Ge 4p": 16, "Ge 4s": 1, "the rest": 10}, "states_at_the_fermi_level_per_eV_per_atom_of_its_element": {"Y 4d": 0.25, "Ru 4d": 0.57, "Ge 4s": 0.01, "Ge 4p": 0.18}}, "structure": {"cell": {"a": 4.204, "c": 13.449}, "sites": [["Y", "4e", 0, 0, 0.147], ["Ru", "4c", 0, 0.5, 0], ["Ge", "4e", 0, 0, 0.388]], "relaxed_in": "r²SCAN", "starting_structure": "a calculated one from the Open Quantum Materials Database"}, "ground_state": {"method": "r²SCAN", "program": "our DFT code", "energy_above_hull_meV_per_atom": 0, "magnetic_order": "none"}, "notes_on_the_results": {"notes": ["Within 1.5 eV of the Fermi level the density of states, per eV and atom and averaged over about 0.1 eV, is highest (1.96) at −1.40 eV. It stays above half of that from −2.12 to −0.88 eV, which reaches beyond those 1.5 eV. Within 1.5 eV of the Fermi level it is lowest (0.19) at +0.30 eV."]}, "run_times": {"this_property": ["Our DFT code, r²SCAN single point with density of states (6 atoms, 9×9×9 k-mesh, 16×16×16 k-mesh for the density of states): 18 s on 16 vCPUs (AMD EPYC)."]}}